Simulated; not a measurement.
{"formula": "IrPdB", "space_group": "Fdd2", "property": "surface energy and work function", "of": {"face": "(2 1 0)", "termination": "Ir2B2, with Pd at 0.18 Å beneath it as cut"}, "method": {"name": "r²SCAN on a slab", "program": "dft", "known_error": "In our r²SCAN tests, work functions were 0.2 eV too low on average and up to 0.7 (37 faces of 16 crystals), and five elements' mean surface energies within 21% of measurement; compounds' are untested."}, "notes": ["The surface stress is rough: in our test on one face of a metal, it went from 0.8 to 1.9 N/m with the mesh and the thickness.", "The cut breaks 16.3 Ir–Pd (2.74 to 3.05 Å), 10.9 Ir–B (2.14 to 2.16 Å), 8.1 Pd–B (2.26 to 2.32 Å), 6.8 Ir–Ir (2.71 to 2.76 Å) and 6.8 Pd–Pd (2.76 to 2.80 Å) bonds per nm², for the two new faces together.", "The slab is bare and stoichiometric. A learned potential (PET-OMat) chose its cut and starting positions, from which r²SCAN relaxed it. A reconstruction may have been missed, and no other thickness was tried.", "The values leave out spin–orbit coupling."], "structure": {"cell": {"a": 8.793, "b": 10.174, "c": 6.645}, "sites": [["Ir", "16b", 0.0121, 0.1328, 0], ["Pd", "16b", 0.0878, 0.1148, 0.5909], ["B", "16b", 0.0604, 0.236, 0.2679]], "relaxed_in": "r²SCAN", "starting_structure": "a measured one from the Crystallography Open Database", "slab": {"atoms": 72, "thickness_A": 12.1, "surface_cell": {"a": 6.64, "b": 11.57, "gamma": 106.7}}}, "values": {"surface_energy_J_per_m2": 2.18, "work_function_eV": 5.15, "tensile_surface_stress_averaged_over_directions_N_per_m": 1.4, "outer_atoms_move_out_from_slab_middle_A": {"Ir": {"least": -0.34, "greatest": -0.12}, "B": -0.25}}, "ground_state": {"method": "r²SCAN", "program": "dft", "energy_above_hull_meV_per_atom": 0, "magnetic_order": "none"}, "notes_on_the_results": {"notes": ["Relaxing forms new Pd–B bonds of 2.20 Å in place of severed ones."]}, "run_times": {"this_property": ["The learned potential PET-OMat, first guess at the structure, which DFT may not use (12 atoms): 10 s on 4 vCPUs (AMD EPYC).", "The learned potential PET-OMat, screening and relaxations of candidate slabs, 4 runs (at most 112 atoms): from 83 s (1 face) to 3.5 min (14 faces) on 16 vCPUs, summing to 8.8 min.", "r²SCAN relaxation in a fixed cell, 3 runs (cell with vacuum): from 55 s (36 atoms, 49 k-points, 6 steps) to 3.0 min (72 atoms, 36 k-points, 7 steps) on 16 vCPUs (AMD EPYC), summing to 5.2 min.", "r²SCAN single point, 6 runs: from 36 s (12 atoms, 1,300 k-points) to 3.3 min (72 atoms, 45 k-points, cell with vacuum) on 16 vCPUs (AMD EPYC), summing to 8.5 min.", "Together these used 6.0 vCPU-hours.", "These runs were for 3 cuts of its faces together."]}}